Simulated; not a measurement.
{"formula": "Tl4Pu3TiS8", "space_group": "R-3m", "property": "relaxed structure and formation energy", "method": {"name": "r²SCAN+rVV10", "program": "dft", "known_error": "On compounds of Pa to Cm in our tests, with or without rVV10, it missed over 50 measured formation enthalpies by 0.07 to 0.08 eV per atom and 147 volumes by 2.2% on average."}, "notes": ["A learned potential took the relaxation's first steps, and DFT finished it. No distortion of lower symmetry was looked for, except any that an order of spins or orbitals brings, so the crystal may be unstable against one.", "The values with spin–orbit coupling rest on a further run, with no atom moved and the spins started along c. All the others leave it out. With Pa to Cm we haven't tested the coupling's effect on the formation energy against measurement, and it can differ much between functionals and between programs.", "The hull is built from a list of measured and predicted phases of these elements, in the same method. Most of those were relaxed by a learned potential and then loosely by DFT, which in a few left the potential's cell as it was.", "In our tests the cohesive energies of 22 transition metals missed by 0.4 eV per atom on average, and a compound carries its elements' errors in proportion.", "In our tests the cohesive energies of Th to Cm missed by up to 1 eV per atom.", "Without spin–orbit coupling, which lowers free atoms of Tl, Pb, Bi and Po, the cohesive energy is too high.", "The density takes Pu's mass number as 244.", "A label such as Tl1 counts that element's sites, in the structure's order.", "Our list of phases has no other structure of this formula, so none was compared.", "A partly filled 5f shell has several states in r²SCAN, and a calculation can end in one that is up to 0.1 eV per atom above the lowest, with another gap and another ranking of the magnetic orders.", "The moments on plutonium are the spins alone, without the orbital moment, which opposes the spin and is usually as large or larger. The real moments on plutonium, and their order, may be quite different, or they may vanish. With five 5f electrons plutonium's real moment is about 1 μB at most, and with six it is zero, so a larger spin here doesn't mean a larger real moment.", "Plutonium has no stable isotope, so this crystal is radioactive.", "Whether the band gap is direct is left open, since the calculated cell is nearly 4 copies of a smaller one, whose bands it folds together. r²SCAN puts the filled 5f levels of plutonium too high and the empty ones too low, so the real gap may be much wider than r²SCAN's.", "r²SCAN+rVV10 can choose the wrong magnetic order, or give one to a crystal that really has none."], "caution": "Some of these results are doubtful; see the notes after them.", "values": {"formation_energy_eV_per_atom": -1.407, "energy_above_hull_meV_per_atom": 38, "cohesive_energy_eV_per_atom": 4.54, "band_gap_eV": 0.38, "density_g_per_cm3": 7.58, "volume_Å3_per_atom": 25.39, "magnetic_order": "ferromagnetic", "kind_of_order_is_decided_in_this_method": false, "net_moment_μB_per_formula_unit": 16.0, "formation_energy_with_spin_orbit_eV_per_atom": -1.36, "band_gap_with_spin_orbit_eV": 0.36, "dimensions_of_bonding": 3, "is_polar": false, "nearest_neighbours_Å": {"Ti–S": 2.57, "Pu–S": 2.76, "Tl–S": 3.16}, "neighbours": {"Tl1": "6 S at 3.35 Å [TlS₆ octahedron, angles 79 to 101°]", "Tl2": "6 S (2 at 3.16 and 4 at 3.17 Å) [TlS₆ octahedron, angles 71 to 109°]", "Pu": "6 S (2 at 2.76 and 4 at 2.78 Å) [PuS₆ octahedron, angles 80 to 100°]", "Ti": "6 S at 2.57 Å [TiS₆ octahedron]", "S1": "3 Pu at 2.76 Å and 3 Tl at 3.16 Å", "S2": "1 Ti at 2.57 Å, 2 Pu at 2.78 Å and 3 Tl (2 at 3.17 and 1 at 3.35 Å)"}, "shortest_distances_of_other_pairs_Å": {"Tl–Tl": 3.98, "Pu–Pu": 3.98, "Pu–Ti": 3.98}, "lowest_mixture_of_other_formulas": [{"formula": "TlPuS2", "space_group": "R-3m", "share_of_atoms": 0.75, "formation_energy_eV_per_atom": -1.515, "structure_is_from": "Alexandria"}, {"formula": "TlTiS2", "space_group": "P-3m1", "share_of_atoms": 0.25, "formation_energy_eV_per_atom": -1.232, "structure_is_from": "Alexandria"}], "energy_above_that_mixture_meV_per_atom": 38}, "structure": {"cell": {"a": 7.956, "c": 22.231}, "sites": [["Tl", "3a", 0, 0, 0], ["Tl", "9e", 0.5, 0, 0], ["Pu", "9d", 0.5, 0, 0.5], ["Ti", "3b", 0, 0, 0.5], ["S", "6c", 0, 0, 0.2357], ["S", "18h", 0.1549, 0.8451, 0.5646]], "relaxed_in": "r²SCAN+rVV10", "before_relaxation": {"source": "a calculated one from the Alexandria database", "space_group": "R-3m", "cell": {"a": 7.9, "c": 22.529}, "sites": [["Tl", "3a", 0, 0, 0], ["Tl", "9e", 0.5, 0, 0], ["Pu", "9d", 0.5, 0, 0.5], ["Ti", "3b", 0, 0, 0.5], ["S", "6c", 0, 0, 0.2331], ["S", "18h", 0.1551, 0.8449, 0.5633]]}}, "notes_on_the_results": {"notes": ["Another state ties with parallel spins, which are shown by convention.", "Through its 6 S, Tl1 shares edges with 6 Tl and 6 Pu, and corners with 6 Ti. Through its 6 S, Tl2 shares edges with 6 Tl, 4 Pu and 2 Ti, and corners with 6 Pu. Through its 6 S, Pu shares edges with 6 Tl, 4 Pu and 2 Ti, and corners with 6 Tl. Through its 6 S, Ti shares edges with 6 Tl and 6 Pu, and corners with 6 Tl.", "The formation energy is relative to hcp Tl, distorted δ-Pu (not its usual form, antiferromagnetic in r²SCAN+rVV10, unlike the real metal), ω-Ti (lower in r²SCAN+rVV10 than its usual form) and orthorhombic S₈.", "The magnetic order is undecided, since the lowest states are too close to rank with confidence.", "Spin–orbit coupling changes the gap by at most a third, and on average narrows the direct gaps by under a third of the least one, so the bands are taken not to be inverted by it."]}, "run_times": {"relaxation_and_ground_state": ["The learned potential PET-OMat, first guess at the structure, which DFT may not use (16 atoms): 7 s on 4 vCPUs (AMD EPYC).", "r²SCAN+rVV10 single point (16 atoms, 25 k-points, spin-polarised): 2.3 min on 4 vCPUs (Intel Xeon).", "r²SCAN+rVV10 single point, 11 runs (spin-polarised): from 50 s (16 atoms, 128 k-points) to 6.4 min (16 atoms, 100 k-points) on 16 vCPUs (Intel Xeon), summing to 22 min.", "r²SCAN+rVV10 relaxation, 8 runs (spin-polarised): from 3.9 min (16 atoms, 100 k-points, 7 steps) to 22 min (16 atoms, 4×4×4 k-mesh, 7 steps) on 16 vCPUs (Intel Xeon), summing to 74 min.", "r²SCAN+rVV10 relaxation (16 atoms, 120 k-points, spin-polarised, 4 steps): 10 min on 32 vCPUs (Intel Xeon).", "r²SCAN+rVV10 single point with band energies, 2 runs (16 atoms, 784 k-points, spin-polarised): 3.0 min (bands at 29 k-points) and 3.2 min (bands at 51 k-points) on 32 vCPUs (Intel Xeon).", "r²SCAN+rVV10 single point with band energies (16 atoms, 50 k-points, bands at 15 k-points, spin-polarised): 57 s on 16 vCPUs (Intel Xeon).", "r²SCAN+rVV10+SOC single point with band energies, 2 runs (16 atoms, 50 k-points): 5.7 min (bands at 15 k-points) and 14 min (with a search for the band edges over many further k-points) on 16 vCPUs (Intel Xeon).", "Together these used 40 vCPU-hours."]}}